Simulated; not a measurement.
{"material": "amorphous Ti₀.₇Hf₀.₃O₂ on Ge", "family": "amorphous insulators on silicon, germanium and other cubic channels", "design": {"channel": "Ge", "host": "Ti", "guest": "Hf", "share": 0.3, "nitrogen": 0}, "what": "one periodic stack of amorphous Ti₀.₇Hf₀.₃O₂ and Ge(001), with two interfaces", "formula": "Hf13Ti30Ge88O102", "method": "A stack is periodic, with two abrupt interfaces on Ge(001), and has no native oxide, interlayer, hydrogen or fixed charge. The insulator has just enough extra anions to take the electrons of the faces' cut bonds. The insulator was melted and quenched between the faces by the learned potential PET-MAD, with every mass set to 25 u, under restraints that keep the channel whole, its back bonds free of anions, the anions apart and the film unpolarised. Then r²SCAN relaxed it for up to about eight steps at one k-point, with the channel's inner planes held, and lined up the two sides by the potentials at their atoms. The insulator's edges are medians over 6 cells of the glass alone, which PET-MAD quenched and r²SCAN relaxed. They are from PBE0 with 1/ε∞ of exact exchange, in one snapshot of PET-MAD's zero-point and 300 K vibrations. The channel's edges are HSE06's at r²SCAN's lattice, with the valence edge raised as spin–orbit coupling raises r²SCAN's. The code is our DFT code, but for the channel's lattice and spin–orbit shift and the glass's ε∞, which are VASP's.", "check_against_measurements": {"summary": "This method failed its check, against internal photoemission from one group on 12 channels and photoemission from seven groups on silicon. Between channels, a change in the insulator's conduction edge over the channel's valence edge was 0.68 eV off (root mean square), where 0.5 was allowed and predicting no change gives 0.70. A change of insulator was 0.69 eV off for electrons, against 0.64, and 0.87 for holes, against 0.92. Without silica, both were about twice as far off as predicting no change. Against internal photoemission, the conduction edges of insulators other than silica lay 0.5 eV too low on silicon, on average, and 0.5 eV too high on germanium. Barriers for holes were 0.7 eV too high on average, and Al₂O₃'s and HfO₂'s on silicon 0.9 to 2.3 eV too high. Nine of the alloy channels weren't compared, SiGe among them. The channel's gap, which the barrier for electrons subtracts, is unchecked, as are the density, the permittivity and the bonds.", "properties": {}}, "caveats": ["The potential feels no long-range field, and it sets where the ions near the interface end up, and so the interface's dipole. Melting eight pairs again in r²SCAN moved their mean barriers by up to 0.7 eV, and the standard errors leave that out.", "A stack has a gap if r²SCAN gives it over 0.3 eV at its one k-point. The others are averaged in, and the mean is unsound if they are the majority.", "By our own rule, a cell is partly crystallised if its cations' strongest Bragg peak is over half a perfect crystal's. Glassy ones have 0.15 to 0.4 of it, and some lie between.", "The hybrid's gaps of these glasses can miss those of real films by about 2 eV either way. Silica's is 9.9 eV against a measured 8.9 (Afanas'ev and Stesmans, 2000)."], "this_stack": {"electron_barrier_ev": 1.591, "hole_barrier_ev": 2.708, "r2scan_gap_at_one_k_point_ev": 0.937}, "mean_of_all_stacks": {"electron_barrier_ev": 1.315, "hole_barrier_ev": 2.983, "percent_with_a_gap": 90.0}, "partly_crystallised": false, "strongest_bragg_peak_of_the_cations": 0.291, "mean_atom_of_the_channel_faces": {"bonds_to_insulator_anions": 2.0, "bonds_to_insulator_cations": 0.0, "bonds_along_the_face": 0.0, "share_with_under_four_bonds": 0.0}, "largest_force_left_ev_angstrom": 0.12, "quench_ps": 13.8, "structure_from_learned_potential": {"lattice_angstrom": [[11.361, 0.0, 0.0], [0.0, 11.361, 0.0], [0.0, 0.0, 32.552]], "sites_fractional": [["Ge", 0.0107, 0.0236, 0.4355], ["Ge", 0.236, 0.2217, 0.4452], ["Ge", 0.9626, 0.4711, 0.4414], ["Ge", 0.2739, 0.7604, 0.4301], ["Ge", 0.4828, 0.9649, 0.4392], ["Ge", 0.7716, 0.2498, 0.4312], ["Ge", 0.5149, 0.531, 0.4354], ["Ge", 0.72, 0.7374, 0.4332], ["Ge", 0.1282, 0.3744, 0.4005], ["Ge", 0.3763, 0.1202, 0.3985], ["Ge", 0.1197, 0.873, 0.3952], ["Ge", 0.3823, 0.6266, 0.3865], ["Ge", 0.6218, 0.3728, 0.3967], ["Ge", 0.8847, 0.1266, 0.386], ["Ge", 0.6182, 0.8738, 0.3889], ["Ge", 0.8683, 0.6198, 0.3957], ["Ge", 0.0105, 0.2585, 0.3488], ["Ge", 0.2489, 0.9994, 0.3516], ["Ge", 0.9962, 0.7461, 0.3516], ["Ge", 0.2467, 0.4964, 0.3511], ["Ge", 0.4971, 0.2476, 0.3525], ["Ge", 0.7498, 0.9999, 0.3485], ["Ge", 0.501, 0.752, 0.3449], ["Ge", 0.7457, 0.4967, 0.3506], ["Ge", 0.125, 0.125, 0.3054], ["Ge", 0.375, 0.375, 0.3054], ["Ge", 0.125, 0.625, 0.3054], ["Ge", 0.375, 0.875, 0.3054], ["Ge", 0.625, 0.125, 0.3054], ["Ge", 0.875, 0.375, 0.3054], ["Ge", 0.625, 0.625, 0.3054], ["Ge", 0.875, 0.875, 0.3054], ["Ge", 0.0, 0.0, 0.2618], ["Ge", 0.25, 0.25, 0.2618], ["Ge", 0.0, 0.5, 0.2618], ["Ge", 0.25, 0.75, 0.2618], ["Ge", 0.5, 0.0, 0.2618], ["Ge", 0.75, 0.25, 0.2618], ["Ge", 0.5, 0.5, 0.2618], ["Ge", 0.75, 0.75, 0.2618], ["Ge", 0.125, 0.375, 0.2181], ["Ge", 0.375, 0.125, 0.2181], ["Ge", 0.125, 0.875, 0.2181], ["Ge", 0.375, 0.625, 0.2181], ["Ge", 0.625, 0.375, 0.2181], ["Ge", 0.875, 0.125, 0.2181], ["Ge", 0.625, 0.875, 0.2181], ["Ge", 0.875, 0.625, 0.2181], ["Ge", 0.0, 0.25, 0.1745], ["Ge", 0.25, 0.0, 0.1745], ["Ge", 0.0, 0.75, 0.1745], ["Ge", 0.25, 0.5, 0.1745], ["Ge", 0.5, 0.25, 0.1745], ["Ge", 0.75, 0.0, 0.1745], ["Ge", 0.5, 0.75, 0.1745], ["Ge", 0.75, 0.5, 0.1745], ["Ge", 0.125, 0.125, 0.1309], ["Ge", 0.375, 0.375, 0.1309], ["Ge", 0.125, 0.625, 0.1309], ["Ge", 0.375, 0.875, 0.1309], ["Ge", 0.625, 0.125, 0.1309], ["Ge", 0.875, 0.375, 0.1309], ["Ge", 0.625, 0.625, 0.1309], ["Ge", 0.875, 0.875, 0.1309], ["Ge", 0.0012, 0.0018, 0.0859], ["Ge", 0.2484, 0.2518, 0.0863], ["Ge", 0.0037, 0.4964, 0.0847], ["Ge", 0.2547, 0.7481, 0.0861], ["Ge", 0.5025, 0.0005, 0.0865], ["Ge", 0.7522, 0.2484, 0.0858], ["Ge", 0.4998, 0.5033, 0.0875], ["Ge", 0.7564, 0.7459, 0.0871], ["Ge", 0.1284, 0.3747, 0.0384], ["Ge", 0.3794, 0.1301, 0.0446], ["Ge", 0.1345, 0.8775, 0.0443], ["Ge", 0.3887, 0.6343, 0.0414], ["Ge", 0.6248, 0.3773, 0.0458], ["Ge", 0.8806, 0.1313, 0.0404], ["Ge", 0.6416, 0.8837, 0.0454], ["Ge", 0.8802, 0.6213, 0.0413], ["Ge", 0.0262, 0.2242, 0.993], ["Ge", 0.2496, 0.0151, 0.001], ["Ge", 0.9894, 0.7732, 0.0024], ["Ge", 0.2792, 0.4899, 1.0], ["Ge", 0.4839, 0.275, 0.0018], ["Ge", 0.7757, 0.9875, 0.9972], ["Ge", 0.5486, 0.743, 0.0004], ["Ge", 0.7386, 0.5027, 1.0], ["O", 0.265, 0.0368, 0.8285], ["O", 0.5569, 0.4909, 0.9102], ["O", 0.2729, 0.2719, 0.6702], ["O", 0.0811, 0.9871, 0.8983], ["O", 0.1194, 0.1207, 0.4537], ["O", 0.9987, 0.5287, 0.7034], ["O", 0.8694, 0.8474, 0.894], ["O", 0.4195, 0.8865, 0.8671], ["O", 0.7105, 0.1435, 0.799], ["O", 0.194, 0.4428, 0.5151], ["O", 0.1674, 0.4301, 0.881], ["Ti", 0.1716, 0.2017, 0.7094], ["Ti", 0.6215, 0.407, 0.6305], ["O", 0.409, 0.7526, 0.8078], ["O", 0.5925, 0.7854, 0.5526], ["Ti", 0.6446, 0.8091, 0.716], ["O", 0.611, 0.7952, 0.7756], ["Ti", 0.9221, 0.3488, 0.7013], ["O", 0.7389, 0.027, 0.947], ["O", 0.8657, 0.3537, 0.4565], ["O", 0.197, 0.733, 0.8307], ["O", 0.779, 0.4173, 0.9572], ["O", 0.1621, 0.4881, 0.6441], ["O", 0.382, 0.6374, 0.5489], ["O", 0.4216, 0.7522, 0.6146], ["Ti", 0.4372, 0.2495, 0.6984], ["O", 0.5135, 0.0136, 0.7788], ["Hf", 0.5493, 0.8968, 0.8249], ["Ti", 0.091, 0.6181, 0.6705], ["O", 0.3142, 0.9004, 0.7439], ["O", 0.0392, 0.3383, 0.5591], ["O", 0.7266, 0.9989, 0.5425], ["Ti", 0.5108, 0.2281, 0.9012], ["Ti", 0.3362, 0.7426, 0.8634], ["O", 0.6422, 0.6181, 0.9804], ["O", 0.0462, 0.7354, 0.9544], ["O", 0.0014, 0.6619, 0.8657], ["O", 0.5635, 0.8055, 0.9518], ["O", 0.3865, 0.3301, 0.886], ["O", 0.2493, 0.8823, 0.5699], ["Ti", 0.3435, 0.4372, 0.78], ["Hf", 0.1336, 0.5622, 0.8361], ["O", 0.4441, 0.0994, 0.8859], ["O", 0.8499, 0.2005, 0.703], ["O", 0.7297, 0.7707, 0.6704], ["O", 0.0303, 0.4579, 0.7988], ["O", 0.122, 0.1453, 0.7655], ["O", 0.6788, 0.4351, 0.6783], ["O", 0.7053, 0.9558, 0.7226], ["O", 0.2323, 0.6643, 0.4703], ["Ti", 0.3191, 0.0039, 0.5974], ["O", 0.587, 0.5427, 0.6009], ["Ti", 0.7738, 0.996, 0.4891], ["Ti", 0.3016, 0.416, 0.6413], ["O", 0.3159, 0.5647, 0.854], ["O", 0.9789, 0.7227, 0.6523], ["O", 0.2115, 0.711, 0.6328], ["Hf", 0.6009, 0.6699, 0.9131], ["O", 0.926, 0.5238, 0.5769], ["O", 0.4853, 0.321, 0.6504], ["Hf", 0.2119, 0.2815, 0.5503], ["O", 0.1231, 0.8981, 0.7778], ["O", 0.6196, 0.6336, 0.4559], ["Ti", 0.7615, 0.2735, 0.828], ["Ti", 0.8799, 0.8176, 0.6791], ["O", 0.4992, 0.4989, 0.7855], ["O", 0.2536, 0.5459, 0.9512], ["O", 0.0538, 0.687, 0.7767], ["Ti", 0.0479, 0.2865, 0.7925], ["Hf", 0.2388, 0.7424, 0.7686], ["O", 0.313, 0.1203, 0.7274], ["O", 0.4672, 0.0098, 0.5758], ["O", 0.8813, 0.8764, 0.9868], ["O", 0.3893, 0.5457, 0.6582], ["O", 0.9842, 0.5364, 0.4902], ["Ti", 0.9296, 0.0619, 0.6888], ["Ti", 0.5771, 0.9419, 0.5428], ["Ti", 0.2288, 0.0247, 0.7772], ["Ti", 0.0497, 0.514, 0.5398], ["O", 0.5421, 0.2203, 0.9564], ["O", 0.9513, 0.9368, 0.7226], ["Hf", 0.0503, 0.8061, 0.9004], ["O", 0.6488, 0.2788, 0.8772], ["O", 0.1923, 0.6978, 0.7068], ["Ti", 0.0322, 0.1427, 0.8948], ["Hf", 0.6464, 0.4412, 0.7429], ["O", 0.4195, 0.4988, 0.4773], ["Hf", 0.3564, 0.707, 0.674], ["O", 0.903, 0.2564, 0.7932], ["O", 0.6663, 0.9797, 0.86], ["O", 0.1525, 0.6384, 0.5515], ["O", 0.2108, 0.1691, 0.9018], ["Ti", 0.3987, 0.9794, 0.7027], ["O", 0.3913, 0.6727, 0.7353], ["Ti", 0.7864, 0.99, 0.8941], ["Ti", 0.7316, 0.4265, 0.9025], ["O", 0.2812, 0.235, 0.4963], ["Ti", 0.9697, 0.8342, 0.7695], ["O", 0.2608, 0.3264, 0.8092], ["O", 0.5732, 0.2766, 0.7328], ["O", 0.0811, 0.1137, 0.6778], ["O", 0.1303, 0.1096, 0.99], ["Ti", 0.2601, 0.7286, 0.5817], ["O", 0.5114, 0.0968, 0.6946], ["O", 0.4941, 0.8383, 0.6931], ["O", 0.7614, 0.5927, 0.8973], ["O", 0.8794, 0.9659, 0.6502], ["O", 0.8399, 0.3788, 0.8687], ["O", 0.7255, 0.1359, 0.4645], ["O", 0.425, 0.6715, 0.9062], ["O", 0.3632, 0.3695, 0.7314], ["Ti", 0.51, 0.6597, 0.7719], ["Hf", 0.8186, 0.7057, 0.8503], ["Ti", 0.5161, 0.6707, 0.5804], ["O", 0.3138, 0.9826, 0.9546], ["O", 0.5531, 0.977, 0.4879], ["O", 0.9324, 0.0038, 0.4819], ["O", 0.7601, 0.8428, 0.4702], ["O", 0.8255, 0.4323, 0.7371], ["O", 0.881, 0.1084, 0.876], ["O", 0.7438, 0.3454, 0.5983], ["O", 0.387, 0.3849, 0.9802], ["O", 0.9904, 0.2295, 0.9407], ["Hf", 0.6326, 0.101, 0.7487], ["O", 0.3225, 0.9677, 0.6543], ["Hf", 0.3701, 0.4989, 0.9078], ["O", 0.2382, 0.5559, 0.7794], ["Ti", 0.2971, 0.5627, 0.5062], ["O", 0.6924, 0.3806, 0.7989], ["Hf", 0.2905, 0.0012, 0.8937], ["O", 0.064, 0.3193, 0.7274], ["O", 0.9466, 0.3568, 0.6461], ["Ti", 0.9013, 0.3761, 0.5946], ["O", 0.0744, 0.2323, 0.8468], ["O", 0.8794, 0.8438, 0.8124], ["O", 0.6202, 0.6193, 0.7309], ["O", 0.3716, 0.8622, 0.4539], ["Hf", 0.9255, 0.5705, 0.7604], ["O", 0.2296, 0.8211, 0.8982], ["O", 0.8755, 0.7344, 0.7327], ["O", 0.2405, 0.1319, 0.5812], ["O", 0.3086, 0.3791, 0.5869], ["O", 0.6386, 0.7478, 0.8584], ["Ti", 0.228, 0.293, 0.8652], ["O", 0.807, 0.6033, 0.803]]}, "structure_after_r2scan": {"lattice_angstrom": [[11.361, 0.0, 0.0], [0.0, 11.361, 0.0], [0.0, 0.0, 32.552]], "sites_fractional": [["Ge", 0.0079, 0.0257, 0.4356], ["Ge", 0.2326, 0.2205, 0.4427], ["Ge", 0.9584, 0.4683, 0.4396], ["Ge", 0.2705, 0.7608, 0.4292], ["Ge", 0.4779, 0.9627, 0.4378], ["Ge", 0.7684, 0.2486, 0.4306], ["Ge", 0.5129, 0.5313, 0.4342], ["Ge", 0.7172, 0.7359, 0.433], ["Ge", 0.1265, 0.3743, 0.4005], ["Ge", 0.3739, 0.1188, 0.3978], ["Ge", 0.1158, 0.8733, 0.3959], ["Ge", 0.3798, 0.6275, 0.3862], ["Ge", 0.6189, 0.3718, 0.3968], ["Ge", 0.882, 0.1264, 0.3858], ["Ge", 0.6172, 0.8727, 0.3891], ["Ge", 0.8662, 0.6192, 0.3956], ["Ge", 0.0096, 0.2576, 0.3484], ["Ge", 0.2469, 0.9973, 0.3512], ["Ge", 0.9953, 0.7456, 0.351], ["Ge", 0.2455, 0.4956, 0.3502], ["Ge", 0.4961, 0.2468, 0.3515], ["Ge", 0.7486, 0.9986, 0.3479], ["Ge", 0.5005, 0.7518, 0.3445], ["Ge", 0.7438, 0.4956, 0.3502], ["Ge", 0.125, 0.125, 0.3054], ["Ge", 0.375, 0.375, 0.3054], ["Ge", 0.125, 0.625, 0.3054], ["Ge", 0.375, 0.875, 0.3054], ["Ge", 0.625, 0.125, 0.3054], ["Ge", 0.875, 0.375, 0.3054], ["Ge", 0.625, 0.625, 0.3054], ["Ge", 0.875, 0.875, 0.3054], ["Ge", 0.0, 0.0, 0.2618], ["Ge", 0.25, 0.25, 0.2618], ["Ge", 0.0, 0.5, 0.2618], ["Ge", 0.25, 0.75, 0.2618], ["Ge", 0.5, 0.0, 0.2618], ["Ge", 0.75, 0.25, 0.2618], ["Ge", 0.5, 0.5, 0.2618], ["Ge", 0.75, 0.75, 0.2618], ["Ge", 0.125, 0.375, 0.2181], ["Ge", 0.375, 0.125, 0.2181], ["Ge", 0.125, 0.875, 0.2181], ["Ge", 0.375, 0.625, 0.2181], ["Ge", 0.625, 0.375, 0.2181], ["Ge", 0.875, 0.125, 0.2181], ["Ge", 0.625, 0.875, 0.2181], ["Ge", 0.875, 0.625, 0.2181], ["Ge", 0.0, 0.25, 0.1745], ["Ge", 0.25, 0.0, 0.1745], ["Ge", 0.0, 0.75, 0.1745], ["Ge", 0.25, 0.5, 0.1745], ["Ge", 0.5, 0.25, 0.1745], ["Ge", 0.75, 0.0, 0.1745], ["Ge", 0.5, 0.75, 0.1745], ["Ge", 0.75, 0.5, 0.1745], ["Ge", 0.125, 0.125, 0.1309], ["Ge", 0.375, 0.375, 0.1309], ["Ge", 0.125, 0.625, 0.1309], ["Ge", 0.375, 0.875, 0.1309], ["Ge", 0.625, 0.125, 0.1309], ["Ge", 0.875, 0.375, 0.1309], ["Ge", 0.625, 0.625, 0.1309], ["Ge", 0.875, 0.875, 0.1309], ["Ge", 0.0002, 0.002, 0.0863], ["Ge", 0.2476, 0.2511, 0.0865], ["Ge", 0.0016, 0.4972, 0.0853], ["Ge", 0.2535, 0.7486, 0.0869], ["Ge", 0.5008, 0.0013, 0.0871], ["Ge", 0.7509, 0.2489, 0.0868], ["Ge", 0.4991, 0.5033, 0.0878], ["Ge", 0.7547, 0.7466, 0.0875], ["Ge", 0.1236, 0.3725, 0.0391], ["Ge", 0.3765, 0.1278, 0.044], ["Ge", 0.1317, 0.8758, 0.0445], ["Ge", 0.385, 0.6335, 0.0418], ["Ge", 0.6224, 0.3747, 0.0459], ["Ge", 0.8751, 0.1293, 0.0411], ["Ge", 0.6367, 0.882, 0.0459], ["Ge", 0.8757, 0.6198, 0.0414], ["Ge", 0.0196, 0.2217, 0.9945], ["Ge", 0.2429, 0.0146, 0.0014], ["Ge", 0.9842, 0.7725, 0.0041], ["Ge", 0.2737, 0.4884, 0.0027], ["Ge", 0.4797, 0.2748, 0.0023], ["Ge", 0.7713, 0.9845, 0.9986], ["Ge", 0.545, 0.7406, 0.0016], ["Ge", 0.7329, 0.5017, 0.0006], ["O", 0.2435, 0.0277, 0.8276], ["O", 0.5493, 0.4917, 0.9116], ["O", 0.257, 0.2644, 0.6665], ["O", 0.0674, 0.9872, 0.8997], ["O", 0.1123, 0.1263, 0.4543], ["O", 0.9851, 0.5232, 0.7013], ["O", 0.855, 0.8462, 0.8942], ["O", 0.4045, 0.8872, 0.8668], ["O", 0.6944, 0.1415, 0.7984], ["O", 0.184, 0.4408, 0.5126], ["O", 0.135, 0.4258, 0.8784], ["Ti", 0.1547, 0.1988, 0.7075], ["Ti", 0.6102, 0.3996, 0.6286], ["O", 0.4031, 0.7409, 0.8096], ["O", 0.5801, 0.7832, 0.5518], ["Ti", 0.6236, 0.8104, 0.7154], ["O", 0.5946, 0.7901, 0.7737], ["Ti", 0.9047, 0.3438, 0.6987], ["O", 0.7304, 0.0241, 0.9487], ["O", 0.8648, 0.3503, 0.4558], ["O", 0.1877, 0.7336, 0.8286], ["O", 0.7702, 0.4158, 0.9575], ["O", 0.1444, 0.4824, 0.6405], ["O", 0.3705, 0.6308, 0.5482], ["O", 0.4114, 0.7432, 0.6142], ["Ti", 0.4199, 0.2429, 0.6957], ["O", 0.4968, 0.0106, 0.7821], ["Hf", 0.5369, 0.8895, 0.826], ["Ti", 0.076, 0.6125, 0.6683], ["O", 0.3011, 0.8951, 0.7427], ["O", 0.0288, 0.3341, 0.5564], ["O", 0.718, 0.9961, 0.542], ["Ti", 0.4937, 0.2316, 0.9009], ["Ti", 0.3214, 0.741, 0.8635], ["O", 0.6353, 0.6156, 0.9814], ["O", 0.0377, 0.7339, 0.9556], ["O", 0.9908, 0.6656, 0.8658], ["O", 0.5592, 0.8039, 0.953], ["O", 0.3682, 0.336, 0.8888], ["O", 0.2417, 0.8749, 0.5668], ["Ti", 0.3278, 0.4275, 0.7775], ["Hf", 0.1176, 0.5627, 0.8355], ["O", 0.4244, 0.1044, 0.8852], ["O", 0.8336, 0.1964, 0.7011], ["O", 0.7141, 0.766, 0.6715], ["O", 0.0194, 0.4524, 0.7975], ["O", 0.1099, 0.1442, 0.7646], ["O", 0.669, 0.424, 0.6766], ["O", 0.6826, 0.9558, 0.7224], ["O", 0.2294, 0.6653, 0.4703], ["Ti", 0.307, 0.0002, 0.5935], ["O", 0.5756, 0.5393, 0.6011], ["Ti", 0.7703, 0.9949, 0.4889], ["Ti", 0.2833, 0.4091, 0.6384], ["O", 0.29, 0.5671, 0.8602], ["O", 0.9643, 0.719, 0.6512], ["O", 0.1998, 0.7071, 0.6316], ["Hf", 0.5939, 0.67, 0.9135], ["O", 0.9163, 0.5181, 0.5758], ["O", 0.4737, 0.3145, 0.6486], ["Hf", 0.2012, 0.2773, 0.5463], ["O", 0.1081, 0.8926, 0.7744], ["O", 0.6155, 0.6335, 0.4557], ["Ti", 0.744, 0.271, 0.8276], ["Ti", 0.8644, 0.8122, 0.6785], ["O", 0.481, 0.4883, 0.7833], ["O", 0.244, 0.5421, 0.9537], ["O", 0.0415, 0.6806, 0.7768], ["Ti", 0.0314, 0.281, 0.7921], ["Hf", 0.2243, 0.7364, 0.7669], ["O", 0.2941, 0.1132, 0.7248], ["O", 0.4581, 0.0075, 0.5747], ["O", 0.8803, 0.8782, 0.9875], ["O", 0.3721, 0.535, 0.6582], ["O", 0.9759, 0.5369, 0.4883], ["Ti", 0.9125, 0.0575, 0.6874], ["Ti", 0.5686, 0.9407, 0.5414], ["Ti", 0.213, 0.0193, 0.7757], ["Ti", 0.0398, 0.5102, 0.5377], ["O", 0.5304, 0.2203, 0.9556], ["O", 0.9292, 0.9343, 0.7222], ["Hf", 0.0352, 0.8073, 0.9022], ["O", 0.6318, 0.2802, 0.8763], ["O", 0.1776, 0.6879, 0.7055], ["Ti", 0.0181, 0.1424, 0.8952], ["Hf", 0.6331, 0.4336, 0.7414], ["O", 0.4159, 0.4964, 0.4759], ["Hf", 0.3422, 0.6967, 0.6726], ["O", 0.8865, 0.2521, 0.7936], ["O", 0.6499, 0.9789, 0.8611], ["O", 0.1393, 0.6337, 0.5512], ["O", 0.1955, 0.1695, 0.9016], ["Ti", 0.3769, 0.9739, 0.6991], ["O", 0.3776, 0.6682, 0.7345], ["Ti", 0.7714, 0.9885, 0.895], ["Ti", 0.7224, 0.4247, 0.9028], ["O", 0.2809, 0.2368, 0.4936], ["Ti", 0.9544, 0.8286, 0.7682], ["O", 0.254, 0.3206, 0.8104], ["O", 0.5509, 0.2717, 0.7325], ["O", 0.0654, 0.106, 0.6771], ["O", 0.1223, 0.1074, 0.9916], ["Ti", 0.2487, 0.7223, 0.58], ["O", 0.4919, 0.0902, 0.6939], ["O", 0.4749, 0.8341, 0.6908], ["O", 0.7533, 0.5898, 0.897], ["O", 0.8633, 0.9601, 0.6492], ["O", 0.828, 0.3704, 0.869], ["O", 0.7226, 0.135, 0.4645], ["O", 0.419, 0.6741, 0.9062], ["O", 0.3367, 0.3582, 0.7288], ["Ti", 0.4955, 0.6512, 0.771], ["Hf", 0.8097, 0.7029, 0.8497], ["Ti", 0.5059, 0.6665, 0.5791], ["O", 0.3008, 0.9817, 0.9539], ["O", 0.5459, 0.9769, 0.4871], ["O", 0.9288, 0.002, 0.4817], ["O", 0.7532, 0.8426, 0.4703], ["O", 0.812, 0.4267, 0.7362], ["O", 0.8664, 0.1057, 0.8769], ["O", 0.7318, 0.3403, 0.5961], ["O", 0.3847, 0.3882, 0.9825], ["O", 0.9802, 0.2261, 0.9422], ["Hf", 0.609, 0.098, 0.7498], ["O", 0.3035, 0.9662, 0.6502], ["Hf", 0.3644, 0.5035, 0.9113], ["O", 0.2287, 0.5517, 0.7811], ["Ti", 0.292, 0.5574, 0.5036], ["O", 0.6777, 0.3802, 0.7983], ["Hf", 0.2746, 0.0011, 0.8932], ["O", 0.0458, 0.3139, 0.7255], ["O", 0.9337, 0.3497, 0.6433], ["Ti", 0.8907, 0.3703, 0.5916], ["O", 0.0608, 0.2258, 0.8456], ["O", 0.8647, 0.8406, 0.8113], ["O", 0.6077, 0.6088, 0.7313], ["O", 0.3674, 0.8613, 0.4536], ["Hf", 0.9148, 0.5631, 0.7593], ["O", 0.2139, 0.8193, 0.8978], ["O", 0.8675, 0.7272, 0.7316], ["O", 0.2271, 0.1266, 0.5769], ["O", 0.2958, 0.3725, 0.5842], ["O", 0.6307, 0.7457, 0.8581], ["Ti", 0.2109, 0.2963, 0.8656], ["O", 0.8002, 0.5991, 0.8028]]}, "definitions": "The barrier for holes is the channel's valence edge less the insulator's, and that for electrons is the insulator's conduction edge less the channel's. By our own rule, the glass's valence edge passes over one filled level for every 20 anions, which in oxides usually puts it 0.2 to 0.7 eV under the highest, and with nitrogen can put it further. Its conduction edge passes over up to as many empty levels that are spread over fewer than ten atoms.", "run_times": ["r²SCAN and HSE06 on the channel's crystal in our DFT code (8 atoms): 44 s on 16 vCPUs (Intel Xeon).", "melt, quench and vibrations of the glass with PET-MAD, 6 runs (102 atoms): 1,561 to 2,541 s each on 4 vCPUs (AMD EPYC).", "r²SCAN relaxation of the glass in our DFT code, 6 runs (102 atoms): 176 to 588 s each on 16 vCPUs (AMD EPYC).", "levels of the glass in our DFT code, once with HSE06 and twice with dielectric-dependent PBE0, 6 runs (102 atoms): 340 to 670 s each on 16 vCPUs (AMD EPYC).", "melt and quench of the insulator on the channel with PET-MAD, 10 runs (233 atoms): 431 to 1,116 s each on 16 vCPUs (AMD EPYC, Intel Xeon).", "r²SCAN relaxation of the stack in our DFT code, 10 runs (233 atoms): 306 to 516 s each on 16 vCPUs (AMD EPYC, Intel Xeon)."]}